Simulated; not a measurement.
{"fragment": "CH2CHNCH2", "formula": "C3H5N", "face": "Ni₂Al₃(10-11)", "about": "Part of a network of reactions for the thermal atomic layer deposition of Ni2Al3 on itself. The slab was cut from the crystal at rev-vdW-DF2's lattice (a = 4.023, c = 4.895 Å), and is 8.5 Å thick, with its lowest 56% of atoms held and Al outermost. In rev-vdW-DF2 it had the lowest surface energy of 27 endings of 9 low-index faces that aren't polar, each in its smallest cell, at chemical potentials midway between those of the film's equilibria with its two neighbouring solids. In rev-vdW-DF2's tests of this slab with Cl, CO and an adatom, a finer k-mesh than the energies' moved an energy of adsorption by up to 0.01 eV (0.9%), a wider cell (where the site was the same) by 0.01 eV (0.9%), and more held layers by 0.04 eV (2.9%), where the percentages are of those energies' mean size.", "method": "Plane-wave PAW DFT. rev-vdW-DF2 made the structures and vibrations, from starts that learned potentials proposed, and r²SCAN+rVV10, optB88-vdW and RPBE are single points on those structures. optB88-vdW is close kin to rev-vdW-DF2, so their agreement shows little, and RPBE has no dispersion, so it binds large fragments too weakly. A star marks what is adsorbed. Each fragment is alone in its cell on a clean face, where a film that grows is crowded and rough. Energies are electronic, with no zero-point energy unless they say so. The slab is Al60Ni30, with its lowest 50 atoms held, in a cell of 1.21 nm² by 25 Å, with a dipole correction. Its k-mesh is 2×2 shifted for structures and 3×3 for energies, which are extrapolated from a Gaussian smearing of 0.2 eV. Each energy had a search for lower electronic states. rev-vdW-DF2's also tested for a magnet, and the other methods have spin only where it found one. Free molecules and solids were relaxed in rev-vdW-DF2 too, in cells and meshes of their own, and each method has one cutoff for them and the slab. Atoms count as bonded within 1.22 times the sum of their covalent radii plus 0.1 Å, and hollows of different stacking aren't told apart. Wavenumbers are with the slab held still, so by the reduced mass the stretch of a bond to one of its atoms is too low, by up to about half where that atom is much the lighter.", "search": "The learned potential PET-MAD relaxed 112 starts, which were made by docking it at random sites. It then tried 64 changes to the lowest. Another learned potential relaxed 144 more starts. DFT relaxed 4 of the proposed structures.", "known_errors": ["Against 9 binding energies of H, O and small molecules on Ru, Rh and Ir, derived from measurements, the mean absolute error was 0.33 eV (29% of the mean size) in rev-vdW-DF2, 0.49 (43%) in r²SCAN+rVV10, 0.33 (29%) in optB88-vdW and 0.29 (25%) in RPBE. In rev-vdW-DF2, all of them were too strong. RPBE's error is mostly that of NH₃ and two alkanes, which it binds too weakly or not at all. In rev-vdW-DF2, 7 differences between them of over 0.2 eV (0.61 on average) were 25% off, and 100% had the right sign. So rev-vdW-DF2 missed our pass mark (0.2 eV and 25%, with differences under 50% off and 85% right in sign). Trends between faces are barely tested. No measured case had a halogen, a precursor or a large ligand, or was on Mo or a compound.", "A random 75 early fragments were searched again, about three times as hard and from another seed. In rev-vdW-DF2 that found a state over 0.1 eV lower (3% of a mean formation energy) in 6 of them, by at most 0.8 eV. The larger ones among them had had about 50 to 65 starts on PET-MAD, where later ones have 112."], "adsorption_energy_eV": {"reaction": "CH2CHNCH2(g) → CH2CHNCH2*", "rev-vdW-DF2": -3.23, "r²SCAN+rVV10": -3.48, "optB88-vdW": -3.3, "RPBE": -2.33, "range": "1.15 eV, 37% of their mean size (0.25 eV without RPBE)", "signs": "agree"}, "formation_energy_eV": {"reaction": "3 CH4(g) + NH3(g) → CH2CHNCH2* + 5 H2(g)", "rev-vdW-DF2": 1.78, "r²SCAN+rVV10": 2.16, "optB88-vdW": 1.63, "RPBE": 2.99, "range": "1.36 eV, 64% of their mean size (0.53 eV without RPBE)", "signs": "agree"}, "desorption": {"about": "Whole, by detailed balance with an ideal gas, assuming that every collision sticks with no barrier, on 15 sites a nm². It may react sooner. The adsorbate's atoms vibrate harmonically on a rigid slab, with imaginary modes and those under 50 cm⁻¹ raised to that, which understates the entropy of what is loosely bound.", "°C": [200, 300, 400], "rev-vdW-DF2_zero_point_change_on_adsorbing_eV": 0.06, "free_energy_of_adsorption_at_10_Pa_eV": {"rev-vdW-DF2": [-1.78, -1.48, -1.19], "r²SCAN+rVV10": [-2.02, -1.72, -1.43], "optB88-vdW": [-1.84, -1.54, -1.25], "RPBE": [-0.87, -0.58, -0.28]}, "log10_rate_constant_per_s": {"rev-vdW-DF2": [-14.9, -9.0, -4.9], "r²SCAN+rVV10": [-17.5, -11.2, -6.7], "optB88-vdW": [-15.5, -9.6, -5.4], "RPBE": [-5.2, -1.1, 1.8], "range": [12.3, 10.1, 8.5], "range_without_RPBE": [2.6, 2.2, 1.8]}}, "in_rev-vdW-DF2": {"bonded": "C to 1 Al (×2); N to 1 Al", "bonds_to_the_slab_Å": {"C1–Al(s)": [2.11], "N6–Al(s)": [2.0], "C7–Al(s)": [2.06]}, "own_bonds_Å": {"C1–H2": 1.1, "C1–H3": 1.09, "C1–C4": 1.44, "C4–H5": 1.1, "C4–N6": 1.31, "N6–C7": 1.47, "C7–H8": 1.1, "C7–H9": 1.1}, "bader_charge_e": -1.59, "bader_charges_e": {"C1": -0.52, "H2": 0.01, "H3": 0.01, "C4": 0.56, "H5": 0.03, "N6": -1.39, "C7": -0.27, "H8": -0.0, "H9": -0.01}, "work_function_eV": {"clean": 3.87, "with_it": 3.7}, "largest_move_of_a_slab_atom_Å": 0.35, "wavenumbers_cm-1": "128 144 197 265 342 366 379 499 557 642 662 870 904 954 1028 1109 1129 1194 1346 1403 1406 1538 2916 2962 2963 2972 3054", "poses_and_their_eV_above_it_on_the_structures_mesh": [["C to 1 Al (×2); N to 1 Al", 0.0], ["C to 1 Al (×2); N to 1 Al", 0.27], ["C to 1 Al (×2); N to 1 Al", 0.44], ["C to 1 Al (×3); N to 2 Al", 0.74]], "structure_Å": "C1 0.00 0.00 2.21; H2 -0.85 -0.69 2.15; H3 -0.23 0.86 2.86; C4 1.26 -0.63 2.53; H5 1.96 -0.08 3.17; N6 1.70 -1.74 1.97; C7 3.14 -2.02 2.09; H8 3.58 -1.42 2.90; H9 3.29 -3.09 2.33; Al(s) 0.30 0.53 0.19; Al(s) 0.98 -2.38 0.22; Al(s) 3.80 -1.59 0.20"}, "run_times": ["a search for a fragment's poses with the learned potential PET-MAD (99 atoms): 490 s on 16 vCPUs (AMD EPYC).", "relaxations with a learned potential, and not DFT (99 atoms): 23 s on one shared H100.", "rev-vdW-DF2 relaxation of a slab, 5 runs (90 to 99 atoms): 31 to 137 s each on 16 vCPUs (AMD EPYC, Intel Xeon).", "rev-vdW-DF2 single point on a slab, with a search for lower electronic states, 3 runs (90 to 99 atoms): 43 to 650 s each on 16 vCPUs (AMD EPYC, Intel Xeon).", "r²SCAN+rVV10 single point on a slab, with a search for lower electronic states, 2 runs (90 to 99 atoms): 135 to 253 s each on 16 vCPUs (AMD EPYC).", "optB88-vdW single point on a slab, with a search for lower electronic states, 2 runs (90 to 99 atoms): 32 to 86 s each on 16 vCPUs (AMD EPYC, Intel Xeon).", "RPBE single point on a slab, with a search for lower electronic states, 2 runs (90 to 99 atoms): 42 to 124 s each on 16 vCPUs (AMD EPYC, Intel Xeon).", "rev-vdW-DF2 force constants of an adsorbate by finite differences in the DFT code, 2 runs (99 atoms): 441 to 1,161 s each on 16 vCPUs (Intel Xeon)."]}